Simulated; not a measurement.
{"material": "amorphous Si₀.₉Ga₀.₁O₁.₄₂N₀.₃₅ on Ga₂AsSb", "family": "amorphous insulators on silicon, germanium and other cubic channels", "design": {"channel": "Ga2AsSb", "host": "Si", "guest": "Ga", "share": 0.1, "nitrogen": 0.2}, "what": "one periodic stack of amorphous Si₀.₉Ga₀.₁O₁.₄₂N₀.₃₅ and Ga₂AsSb(001), with two interfaces", "formula": "Ga54As20N24O93Sb20Si54", "method": "A stack is periodic, with two abrupt interfaces on Ga₂AsSb(001), and has no native oxide, interlayer, hydrogen or fixed charge. Both of the channel's faces end in Ga. The insulator has just enough extra anions to take the electrons of the faces' cut bonds. The channel is an unstrained, ordered cell of eight atoms, and not a random alloy. The insulator was melted and quenched between the faces by the learned potential PET-MAD, with every mass set to 25 u, under restraints that keep the channel whole, its back bonds free of anions, the anions apart and the film unpolarised. Then r²SCAN relaxed it for up to about eight steps at one k-point, with the channel's inner planes held, and lined up the two sides by the potentials at their atoms. The insulator's edges are medians over 5 cells of the glass alone, which PET-MAD quenched and r²SCAN relaxed. They are from PBE0 with 1/ε∞ of exact exchange, in one snapshot of PET-MAD's zero-point and 300 K vibrations. The channel's edges are HSE06's at r²SCAN's lattice, with the valence edge raised as spin–orbit coupling raises r²SCAN's. The code is our DFT code, but for the channel's lattice and spin–orbit shift and the glass's ε∞, which are VASP's.", "check_against_measurements": {"summary": "This method failed its check, against internal photoemission from one group on 12 channels and photoemission from seven groups on silicon. Between channels, a change in the insulator's conduction edge over the channel's valence edge was 0.68 eV off (root mean square), where 0.5 was allowed and predicting no change gives 0.70. A change of insulator was 0.69 eV off for electrons, against 0.64, and 0.87 for holes, against 0.92. Without silica, both were about twice as far off as predicting no change. Against internal photoemission, the conduction edges of insulators other than silica lay 0.5 eV too low on silicon, on average, and 0.5 eV too high on germanium. Barriers for holes were 0.7 eV too high on average, and Al₂O₃'s and HfO₂'s on silicon 0.9 to 2.3 eV too high. Nine of the alloy channels weren't compared, SiGe among them. The channel's gap, which the barrier for electrons subtracts, is unchecked, as are the density, the permittivity and the bonds.", "properties": {}}, "caveats": ["The potential feels no long-range field, and it sets where the ions near the interface end up, and so the interface's dipole. Melting eight pairs again in r²SCAN moved their mean barriers by up to 0.7 eV, and the standard errors leave that out.", "A stack has a gap if r²SCAN gives it over 0.3 eV at its one k-point. The others are averaged in, and the mean is unsound if they are the majority.", "By our own rule, a cell is partly crystallised if its cations' strongest Bragg peak is over half a perfect crystal's. Glassy ones have 0.15 to 0.4 of it, and some lie between.", "The hybrid's gaps of these glasses can miss those of real films by about 2 eV either way. Silica's is 9.9 eV against a measured 8.9 (Afanas'ev and Stesmans, 2000)."], "this_stack": {"electron_barrier_ev": null, "hole_barrier_ev": null, "r2scan_gap_at_one_k_point_ev": 0.067}, "mean_of_all_stacks": {"electron_barrier_ev": null, "hole_barrier_ev": null, "percent_with_a_gap": 40.0}, "partly_crystallised": false, "strongest_bragg_peak_of_the_cations": 0.209, "mean_atom_of_the_channel_faces": {"bonds_to_insulator_anions": 1.938, "bonds_to_insulator_cations": 0.188, "bonds_along_the_face": 0.0, "share_with_under_four_bonds": 0.188}, "largest_force_left_ev_angstrom": 0.137, "quench_ps": 13.8, "structure_from_learned_potential": {"lattice_angstrom": [[11.814, 0.0, 0.0], [0.0, 11.814, 0.0], [0.0, 0.0, 34.101]], "sites_fractional": [["Ga", 0.0634, 0.0341, 0.4421], ["Ga", 0.2407, 0.2514, 0.431], ["Ga", 0.9927, 0.538, 0.4416], ["Ga", 0.2184, 0.7557, 0.4237], ["Ga", 0.4994, 0.993, 0.43], ["Ga", 0.7315, 0.2608, 0.4128], ["Ga", 0.4464, 0.4796, 0.4409], ["Ga", 0.7384, 0.7789, 0.4287], ["As", 0.1116, 0.3817, 0.3943], ["Sb", 0.3845, 0.1385, 0.3882], ["As", 0.1158, 0.8941, 0.3863], ["Sb", 0.3676, 0.6252, 0.3895], ["As", 0.6072, 0.3999, 0.387], ["Sb", 0.892, 0.1238, 0.3934], ["As", 0.6203, 0.8853, 0.3843], ["Sb", 0.8661, 0.6345, 0.3898], ["Ga", 0.0112, 0.2523, 0.3476], ["Ga", 0.2479, 0.0087, 0.3464], ["Ga", 0.0068, 0.7523, 0.3464], ["Ga", 0.2336, 0.4954, 0.348], ["Ga", 0.5149, 0.2567, 0.3445], ["Ga", 0.7481, 0.0074, 0.3467], ["Ga", 0.5093, 0.749, 0.346], ["Ga", 0.7408, 0.5055, 0.3455], ["As", 0.125, 0.125, 0.3031], ["Sb", 0.375, 0.375, 0.3031], ["As", 0.125, 0.625, 0.3031], ["Sb", 0.375, 0.875, 0.3031], ["As", 0.625, 0.125, 0.3031], ["Sb", 0.875, 0.375, 0.3031], ["As", 0.625, 0.625, 0.3031], ["Sb", 0.875, 0.875, 0.3031], ["Ga", 0.0087, 0.0, 0.2598], ["Ga", 0.2413, 0.25, 0.2598], ["Ga", 0.0087, 0.5, 0.2598], ["Ga", 0.2413, 0.75, 0.2598], ["Ga", 0.5087, 0.0, 0.2598], ["Ga", 0.7413, 0.25, 0.2598], ["Ga", 0.5087, 0.5, 0.2598], ["Ga", 0.7413, 0.75, 0.2598], ["As", 0.125, 0.375, 0.2165], ["Sb", 0.375, 0.125, 0.2165], ["As", 0.125, 0.875, 0.2165], ["Sb", 0.375, 0.625, 0.2165], ["As", 0.625, 0.375, 0.2165], ["Sb", 0.875, 0.125, 0.2165], ["As", 0.625, 0.875, 0.2165], ["Sb", 0.875, 0.625, 0.2165], ["Ga", 0.0087, 0.25, 0.1732], ["Ga", 0.2413, 0.0, 0.1732], ["Ga", 0.0087, 0.75, 0.1732], ["Ga", 0.2413, 0.5, 0.1732], ["Ga", 0.5087, 0.25, 0.1732], ["Ga", 0.7413, 0.0, 0.1732], ["Ga", 0.5087, 0.75, 0.1732], ["Ga", 0.7413, 0.5, 0.1732], ["As", 0.125, 0.125, 0.1299], ["Sb", 0.375, 0.375, 0.1299], ["As", 0.125, 0.625, 0.1299], ["Sb", 0.375, 0.875, 0.1299], ["As", 0.625, 0.125, 0.1299], ["Sb", 0.875, 0.375, 0.1299], ["As", 0.625, 0.625, 0.1299], ["Sb", 0.875, 0.875, 0.1299], ["Ga", 0.0159, 0.9982, 0.0841], ["Ga", 0.246, 0.2456, 0.0852], ["Ga", 0.0148, 0.5012, 0.0874], ["Ga", 0.2425, 0.7431, 0.0858], ["Ga", 0.5124, 0.0015, 0.0868], ["Ga", 0.7538, 0.2369, 0.0862], ["Ga", 0.5117, 0.4954, 0.0859], ["Ga", 0.74, 0.7507, 0.0861], ["As", 0.1375, 0.3831, 0.0451], ["Sb", 0.3795, 0.1144, 0.039], ["As", 0.1329, 0.8682, 0.0418], ["Sb", 0.3853, 0.6256, 0.043], ["As", 0.6305, 0.3543, 0.0446], ["Sb", 0.89, 0.1234, 0.0375], ["As", 0.6367, 0.8878, 0.0452], ["Sb", 0.881, 0.626, 0.0449], ["Ga", 0.0081, 0.2857, 0.0006], ["Ga", 0.2855, 0.948, 0.9965], ["Ga", 0.9833, 0.7748, 0.9993], ["Ga", 0.2698, 0.4883, 0.9986], ["Ga", 0.5637, 0.1868, 0.0016], ["Ga", 0.767, 0.9794, 0.9929], ["Ga", 0.5038, 0.7793, 0.0048], ["Ga", 0.765, 0.4712, 0.0095], ["Si", 0.6353, 0.2348, 0.5676], ["O", 0.8945, 0.1344, 0.8845], ["N", 0.1807, 0.1276, 0.4617], ["N", 0.7541, 0.2422, 0.8319], ["Si", 0.615, 0.1357, 0.9242], ["Si", 0.1589, 0.2699, 0.9174], ["O", 0.5382, 0.5849, 0.9232], ["Ga", 0.469, 0.8506, 0.7416], ["Si", 0.6377, 0.7712, 0.8038], ["O", 0.1431, 0.0996, 0.5448], ["O", 0.0175, 0.5521, 0.8484], ["O", 0.1967, 0.0432, 0.7397], ["Si", 0.4484, 0.1197, 0.8117], ["N", 0.2745, 0.4402, 0.8331], ["Si", 0.4647, 0.7602, 0.5501], ["N", 0.6584, 0.0914, 0.9682], ["Ga", 0.731, 0.3872, 0.6719], ["O", 0.5804, 0.36, 0.5706], ["O", 0.3968, 0.8578, 0.978], ["Si", 0.3942, 0.8713, 0.8138], ["O", 0.3781, 0.3973, 0.9715], ["N", 0.2191, 0.795, 0.4774], ["O", 0.6848, 0.7124, 0.6616], ["O", 0.9779, 0.7189, 0.7078], ["Si", 0.7199, 0.5532, 0.8262], ["Si", 0.2264, 0.1097, 0.5089], ["O", 0.4122, 0.9979, 0.8304], ["Ga", 0.3571, 0.331, 0.8555], ["O", 0.6558, 0.6368, 0.7959], ["O", 0.3391, 0.3692, 0.4628], ["O", 0.8831, 0.3716, 0.9807], ["O", 0.6381, 0.2013, 0.4478], ["Si", 0.5132, 0.5367, 0.88], ["N", 0.3822, 0.2909, 0.6049], ["Si", 0.2006, 0.5266, 0.6416], ["Si", 0.8618, 0.9514, 0.4878], ["O", 0.1348, 0.226, 0.7765], ["N", 0.6062, 0.9356, 0.6589], ["Si", 0.5507, 0.6779, 0.4932], ["Ga", 0.0925, 0.1225, 0.5955], ["Si", 0.4157, 0.3333, 0.9333], ["Si", 0.6563, 0.1153, 0.4846], ["O", 0.6449, 0.193, 0.5231], ["O", 0.8403, 0.8707, 0.4505], ["O", 0.8946, 0.6757, 0.6404], ["O", 0.8529, 0.6838, 0.5526], ["Si", 0.042, 0.3224, 0.7623], ["O", 0.9333, 0.4844, 0.9147], ["N", 0.4244, 0.6059, 0.8529], ["O", 0.0937, 0.9946, 0.6249], ["N", 0.5846, 0.1127, 0.794], ["Si", 0.7994, 0.9468, 0.776], ["Si", 0.7883, 0.3182, 0.7909], ["Si", 0.9969, 0.7825, 0.7493], ["Si", 0.1402, 0.6504, 0.9326], ["N", 0.068, 0.5472, 0.659], ["N", 0.2559, 0.4102, 0.665], ["Si", 0.0995, 0.8705, 0.6073], ["Si", 0.8629, 0.8196, 0.5667], ["Si", 0.8487, 0.2055, 0.62], ["Si", 0.4298, 0.1541, 0.6099], ["O", 0.9491, 0.1675, 0.5923], ["O", 0.7867, 0.3157, 0.9108], ["O", 0.7832, 0.0645, 0.483], ["Si", 0.7999, 0.7703, 0.6465], ["O", 0.0783, 0.4336, 0.7879], ["O", 0.8242, 0.8835, 0.6738], ["Si", 0.9469, 0.8567, 0.9314], ["N", 0.872, 0.3153, 0.6529], ["N", 0.2046, 0.62, 0.892], ["O", 0.1913, 0.9366, 0.8868], ["Si", 0.2409, 0.1663, 0.7536], ["O", 0.4902, 0.733, 0.6303], ["O", 0.2782, 0.2457, 0.7174], ["O", 0.507, 0.754, 0.7045], ["O", 0.7757, 0.4529, 0.8001], ["Si", 0.7712, 0.747, 0.8766], ["O", 0.4585, 0.5103, 0.609], ["Ga", 0.8496, 0.9941, 0.8695], ["O", 0.1126, 0.2769, 0.9608], ["Si", 0.1533, 0.4903, 0.5509], ["O", 0.1817, 0.3816, 0.5217], ["Si", 0.5697, 0.7882, 0.6646], ["Si", 0.3243, 0.949, 0.568], ["O", 0.3024, 0.8084, 0.8408], ["O", 0.0196, 0.5237, 0.5542], ["O", 0.8289, 0.8958, 0.5293], ["O", 0.081, 0.7733, 0.8454], ["O", 0.9931, 0.684, 0.7832], ["O", 0.5065, 0.5523, 0.4818], ["O", 0.6157, 0.6866, 0.9851], ["Si", 0.2521, 0.3345, 0.6212], ["O", 0.209, 0.5952, 0.525], ["O", 0.4586, 0.4043, 0.8937], ["O", 0.3233, 0.8803, 0.7702], ["O", 0.7231, 0.7038, 0.9177], ["O", 0.1246, 0.8314, 0.7448], ["Si", 0.7476, 0.9605, 0.6423], ["N", 0.2073, 0.4585, 0.5959], ["O", 0.3226, 0.2088, 0.5144], ["O", 0.9208, 0.8915, 0.762], ["Si", 0.2084, 0.4749, 0.7913], ["O", 0.2635, 0.4527, 0.748], ["O", 0.5821, 0.6897, 0.541], ["Si", 0.2893, 0.5781, 0.8562], ["O", 0.5971, 0.1381, 0.7078], ["O", 0.3086, 0.9776, 0.5172], ["Si", 0.9442, 0.6115, 0.5271], ["Si", 0.2201, 0.3693, 0.7107], ["Si", 0.4044, 0.6358, 0.6154], ["O", 0.3384, 0.0684, 0.5893], ["O", 0.3947, 0.4162, 0.5384], ["N", 0.04, 0.7473, 0.9442], ["Si", 0.3407, 0.8644, 0.4844], ["O", 0.097, 0.7728, 0.6418], ["N", 0.776, 0.8544, 0.6053], ["N", 0.5065, 0.8137, 0.7931], ["O", 0.1959, 0.6121, 0.808], ["N", 0.0755, 0.3523, 0.7149], ["Si", 0.1796, 0.868, 0.8475], ["O", 0.9108, 0.5386, 0.4878], ["Si", 0.5268, 0.0399, 0.6837], ["N", 0.8704, 0.8697, 0.9738], ["Si", 0.6522, 0.621, 0.9464], ["Ga", 0.9962, 0.3968, 0.6702], ["O", 0.9129, 0.294, 0.7718], ["N", 0.4407, 0.7766, 0.5009], ["Si", 0.0154, 0.6801, 0.6634], ["O", 0.5605, 0.0195, 0.4781], ["O", 0.1358, 0.1478, 0.898], ["Si", 0.1501, 0.6822, 0.4944], ["O", 0.3526, 0.1541, 0.7801], ["O", 0.993, 0.9864, 0.4852], ["O", 0.4489, 0.9817, 0.7162], ["N", 0.87, 0.8489, 0.8882], ["O", 0.1694, 0.5734, 0.9697], ["O", 0.7843, 0.0908, 0.6393], ["O", 0.37, 0.912, 0.4414], ["O", 0.2206, 0.8694, 0.5814], ["O", 0.2176, 0.0268, 0.957], ["O", 0.1274, 0.6203, 0.4502], ["Si", 0.0049, 0.4436, 0.8766], ["O", 0.7586, 0.0469, 0.7461], ["O", 0.551, 0.1444, 0.5884], ["Si", 0.8319, 0.4201, 0.9384], ["O", 0.6469, 0.7136, 0.4636], ["O", 0.4416, 0.2123, 0.8462], ["O", 0.7058, 0.2709, 0.7558], ["N", 0.6466, 0.0937, 0.8806], ["O", 0.5143, 0.2326, 0.9392], ["O", 0.9337, 0.3455, 0.8548], ["O", 0.8094, 0.6349, 0.8504], ["O", 0.4455, 0.8856, 0.5689], ["O", 0.1168, 0.3763, 0.8912], ["O", 0.155, 0.9528, 0.8103], ["O", 0.3012, 0.2819, 0.9107], ["O", 0.4465, 0.1115, 0.6541], ["O", 0.1625, 0.2354, 0.6224], ["N", 0.7305, 0.5039, 0.9566], ["O", 0.6715, 0.8014, 0.8491], ["Si", 0.0643, 0.655, 0.8225], ["Si", 0.6578, 0.1416, 0.7502], ["Si", 0.6847, 0.1128, 0.8325], ["O", 0.2905, 0.6311, 0.642], ["Si", 0.4545, 0.3989, 0.5814], ["Si", 0.1945, 0.9301, 0.7653], ["O", 0.9959, 0.8414, 0.5778], ["O", 0.0129, 0.9782, 0.9254], ["O", 0.7523, 0.2497, 0.5895], ["O", 0.6324, 0.5015, 0.8584], ["Si", 0.8418, 0.2541, 0.8716], ["N", 0.7853, 0.0103, 0.8205], ["Si", 0.3114, 0.3459, 0.5105], ["O", 0.0268, 0.7125, 0.511], ["O", 0.3747, 0.6786, 0.5716], ["O", 0.7173, 0.8368, 0.7723], ["Si", 0.1404, 0.0232, 0.919]]}, "structure_after_r2scan": {"lattice_angstrom": [[11.814, 0.0, 0.0], [0.0, 11.814, 0.0], [0.0, 0.0, 34.101]], "sites_fractional": [["Ga", 0.0492, 0.0348, 0.444], ["Ga", 0.2322, 0.2466, 0.4328], ["Ga", 0.9795, 0.5379, 0.4429], ["Ga", 0.2054, 0.7491, 0.425], ["Ga", 0.4902, 0.9949, 0.4333], ["Ga", 0.7264, 0.2638, 0.4186], ["Ga", 0.4321, 0.4782, 0.4445], ["Ga", 0.732, 0.7725, 0.4307], ["As", 0.1067, 0.3792, 0.3948], ["Sb", 0.3791, 0.1382, 0.389], ["As", 0.1097, 0.8928, 0.3876], ["Sb", 0.3607, 0.624, 0.3913], ["As", 0.6017, 0.397, 0.3889], ["Sb", 0.885, 0.1271, 0.395], ["As", 0.6156, 0.8869, 0.3871], ["Sb", 0.8596, 0.6334, 0.3889], ["Ga", 0.0088, 0.25, 0.348], ["Ga", 0.2449, 0.0044, 0.3475], ["Ga", 0.006, 0.7505, 0.3469], ["Ga", 0.2312, 0.4926, 0.3488], ["Ga", 0.5136, 0.2541, 0.3455], ["Ga", 0.7456, 0.0053, 0.3482], ["Ga", 0.5076, 0.7476, 0.3478], ["Ga", 0.7361, 0.4998, 0.3461], ["As", 0.125, 0.125, 0.3031], ["Sb", 0.375, 0.375, 0.3031], ["As", 0.125, 0.625, 0.3031], ["Sb", 0.375, 0.875, 0.3031], ["As", 0.625, 0.125, 0.3031], ["Sb", 0.875, 0.375, 0.3031], ["As", 0.625, 0.625, 0.3031], ["Sb", 0.875, 0.875, 0.3031], ["Ga", 0.0087, 0.0, 0.2598], ["Ga", 0.2413, 0.25, 0.2598], ["Ga", 0.0087, 0.5, 0.2598], ["Ga", 0.2413, 0.75, 0.2598], ["Ga", 0.5087, 0.0, 0.2598], ["Ga", 0.7413, 0.25, 0.2598], ["Ga", 0.5087, 0.5, 0.2598], ["Ga", 0.7413, 0.75, 0.2598], ["As", 0.125, 0.375, 0.2165], ["Sb", 0.375, 0.125, 0.2165], ["As", 0.125, 0.875, 0.2165], ["Sb", 0.375, 0.625, 0.2165], ["As", 0.625, 0.375, 0.2165], ["Sb", 0.875, 0.125, 0.2165], ["As", 0.625, 0.875, 0.2165], ["Sb", 0.875, 0.625, 0.2165], ["Ga", 0.0087, 0.25, 0.1732], ["Ga", 0.2413, 0.0, 0.1732], ["Ga", 0.0087, 0.75, 0.1732], ["Ga", 0.2413, 0.5, 0.1732], ["Ga", 0.5087, 0.25, 0.1732], ["Ga", 0.7413, 0.0, 0.1732], ["Ga", 0.5087, 0.75, 0.1732], ["Ga", 0.7413, 0.5, 0.1732], ["As", 0.125, 0.125, 0.1299], ["Sb", 0.375, 0.375, 0.1299], ["As", 0.125, 0.625, 0.1299], ["Sb", 0.375, 0.875, 0.1299], ["As", 0.625, 0.125, 0.1299], ["Sb", 0.875, 0.375, 0.1299], ["As", 0.625, 0.625, 0.1299], ["Sb", 0.875, 0.875, 0.1299], ["Ga", 0.0167, 0.9963, 0.0843], ["Ga", 0.247, 0.2435, 0.0853], ["Ga", 0.0154, 0.4998, 0.0878], ["Ga", 0.2438, 0.7401, 0.086], ["Ga", 0.5112, 0.0013, 0.0867], ["Ga", 0.7545, 0.2341, 0.0863], ["Ga", 0.5126, 0.493, 0.086], ["Ga", 0.7415, 0.7476, 0.0866], ["As", 0.1335, 0.3775, 0.0458], ["Sb", 0.3737, 0.1094, 0.0384], ["As", 0.1283, 0.8617, 0.0423], ["Sb", 0.3807, 0.6173, 0.0429], ["As", 0.6258, 0.3473, 0.0449], ["Sb", 0.8863, 0.1163, 0.0373], ["As", 0.6331, 0.8817, 0.046], ["Sb", 0.877, 0.6188, 0.0448], ["Ga", 0.0028, 0.2794, 0.0015], ["Ga", 0.2798, 0.9395, 0.9969], ["Ga", 0.9751, 0.7691, 0.0003], ["Ga", 0.2626, 0.4794, 0.999], ["Ga", 0.5567, 0.1822, 0.002], ["Ga", 0.7584, 0.9728, 0.9937], ["Ga", 0.5006, 0.7702, 0.0059], ["Ga", 0.7602, 0.4631, 0.0103], ["Si", 0.6226, 0.2173, 0.5718], ["O", 0.881, 0.1206, 0.8856], ["N", 0.1688, 0.1257, 0.4634], ["N", 0.7419, 0.2301, 0.833], ["Si", 0.6043, 0.1247, 0.9249], ["Si", 0.1497, 0.2585, 0.9181], ["O", 0.5277, 0.5697, 0.9255], ["Ga", 0.4525, 0.8367, 0.7416], ["Si", 0.6215, 0.7587, 0.804], ["O", 0.1261, 0.0973, 0.546], ["O", 0.006, 0.5399, 0.8495], ["O", 0.181, 0.03, 0.7394], ["Si", 0.434, 0.1056, 0.8115], ["N", 0.267, 0.4316, 0.8343], ["Si", 0.4521, 0.757, 0.5515], ["N", 0.6493, 0.0839, 0.9696], ["Ga", 0.7179, 0.3904, 0.6544], ["O", 0.5621, 0.3395, 0.5672], ["O", 0.3942, 0.8516, 0.9801], ["Si", 0.3783, 0.8575, 0.8136], ["O", 0.3687, 0.3869, 0.972], ["N", 0.2082, 0.7901, 0.4787], ["O", 0.67, 0.7007, 0.6634], ["O", 0.9599, 0.7067, 0.709], ["Si", 0.7075, 0.5416, 0.8269], ["Si", 0.2115, 0.105, 0.5108], ["O", 0.3988, 0.9836, 0.8303], ["Ga", 0.3464, 0.318, 0.8554], ["O", 0.6426, 0.6243, 0.7968], ["O", 0.3252, 0.3641, 0.4647], ["O", 0.8755, 0.3619, 0.9822], ["O", 0.648, 0.2225, 0.4603], ["Si", 0.5025, 0.5242, 0.8819], ["N", 0.367, 0.2816, 0.6062], ["Si", 0.1885, 0.5195, 0.6424], ["Si", 0.8553, 0.9382, 0.489], ["O", 0.1209, 0.2109, 0.777], ["N", 0.5923, 0.925, 0.661], ["Si", 0.5382, 0.6775, 0.4944], ["Ga", 0.0723, 0.1178, 0.5963], ["Si", 0.4053, 0.3219, 0.9336], ["Si", 0.658, 0.1123, 0.4886], ["O", 0.6699, 0.1598, 0.5327], ["O", 0.8447, 0.8418, 0.4558], ["O", 0.8802, 0.6644, 0.6415], ["O", 0.8386, 0.6799, 0.5535], ["Si", 0.0302, 0.3099, 0.7636], ["O", 0.9272, 0.4703, 0.916], ["N", 0.4115, 0.5981, 0.8566], ["O", 0.0756, 0.9906, 0.6264], ["N", 0.5709, 0.1017, 0.7946], ["Si", 0.7828, 0.9348, 0.7763], ["Si", 0.7757, 0.3057, 0.7918], ["Si", 0.9797, 0.7691, 0.7503], ["Si", 0.1282, 0.6408, 0.9341], ["N", 0.0576, 0.5412, 0.6611], ["N", 0.2416, 0.4019, 0.6659], ["Si", 0.0826, 0.8656, 0.6094], ["Si", 0.8473, 0.8146, 0.5684], ["Si", 0.8347, 0.1955, 0.6251], ["Si", 0.4111, 0.1436, 0.6116], ["O", 0.9269, 0.1627, 0.5935], ["O", 0.7786, 0.3023, 0.9124], ["O", 0.7717, 0.0434, 0.477], ["Si", 0.7848, 0.758, 0.6479], ["O", 0.0694, 0.4175, 0.7907], ["O", 0.8095, 0.869, 0.6762], ["Si", 0.9334, 0.8465, 0.9324], ["N", 0.8629, 0.3103, 0.6552], ["N", 0.191, 0.6083, 0.8934], ["O", 0.1709, 0.9228, 0.8872], ["Si", 0.2264, 0.153, 0.7533], ["O", 0.4805, 0.7219, 0.6291], ["O", 0.2639, 0.2348, 0.7179], ["O", 0.4864, 0.7422, 0.7035], ["O", 0.7635, 0.4404, 0.8016], ["Si", 0.7579, 0.7359, 0.8768], ["O", 0.4495, 0.4993, 0.6083], ["Ga", 0.84, 0.9812, 0.8687], ["O", 0.1087, 0.2704, 0.9622], ["Si", 0.1382, 0.4833, 0.5517], ["O", 0.1646, 0.374, 0.5225], ["Si", 0.5548, 0.7771, 0.6648], ["Si", 0.3057, 0.9417, 0.57], ["O", 0.2873, 0.7964, 0.8417], ["O", 0.005, 0.5191, 0.5554], ["O", 0.8164, 0.8965, 0.532], ["O", 0.0667, 0.7602, 0.8457], ["O", 0.977, 0.6692, 0.784], ["O", 0.4923, 0.5503, 0.4852], ["O", 0.6099, 0.674, 0.9867], ["Si", 0.2358, 0.3265, 0.622], ["O", 0.1952, 0.5873, 0.5258], ["O", 0.4483, 0.3917, 0.8941], ["O", 0.3068, 0.8669, 0.7704], ["O", 0.7095, 0.6936, 0.918], ["O", 0.1077, 0.8173, 0.7465], ["Si", 0.7345, 0.9488, 0.6452], ["N", 0.192, 0.4508, 0.5969], ["O", 0.309, 0.203, 0.5169], ["O", 0.9042, 0.8773, 0.7639], ["Si", 0.1978, 0.4635, 0.7924], ["O", 0.2528, 0.4418, 0.7493], ["O", 0.5717, 0.6907, 0.5421], ["Si", 0.2766, 0.5669, 0.8579], ["O", 0.582, 0.1279, 0.7086], ["O", 0.2914, 0.9724, 0.5196], ["Si", 0.9313, 0.6086, 0.5284], ["Si", 0.2082, 0.3598, 0.7117], ["Si", 0.3939, 0.6247, 0.6145], ["O", 0.3163, 0.06, 0.5921], ["O", 0.3768, 0.4109, 0.5397], ["N", 0.0286, 0.7384, 0.9458], ["Si", 0.3279, 0.8624, 0.4855], ["O", 0.0807, 0.7686, 0.6441], ["N", 0.7612, 0.8453, 0.6075], ["N", 0.489, 0.796, 0.7934], ["O", 0.1828, 0.6004, 0.8089], ["N", 0.0638, 0.345, 0.7168], ["Si", 0.1643, 0.8558, 0.8474], ["O", 0.8977, 0.538, 0.4887], ["Si", 0.5112, 0.0292, 0.685], ["N", 0.859, 0.86, 0.9755], ["Si", 0.6434, 0.609, 0.9473], ["Ga", 0.9867, 0.391, 0.6722], ["O", 0.9011, 0.2825, 0.7735], ["N", 0.4301, 0.7775, 0.5023], ["Si", 0.001, 0.6722, 0.6645], ["O", 0.5485, 0.0334, 0.4805], ["O", 0.1233, 0.1359, 0.8999], ["Si", 0.1385, 0.6778, 0.4959], ["O", 0.3371, 0.1397, 0.7803], ["O", 0.9846, 0.9807, 0.4874], ["O", 0.4352, 0.9713, 0.7182], ["N", 0.8569, 0.8374, 0.8892], ["O", 0.1612, 0.5685, 0.9721], ["O", 0.7771, 0.0777, 0.6441], ["O", 0.3587, 0.9183, 0.4442], ["O", 0.203, 0.8615, 0.5836], ["O", 0.2074, 0.0125, 0.9573], ["O", 0.1147, 0.6175, 0.4513], ["Si", 0.9953, 0.43, 0.8769], ["O", 0.7446, 0.036, 0.7466], ["O", 0.5305, 0.1293, 0.5891], ["Si", 0.8243, 0.408, 0.9392], ["O", 0.6312, 0.709, 0.4631], ["O", 0.4259, 0.197, 0.8466], ["O", 0.6927, 0.2596, 0.7569], ["N", 0.6316, 0.0829, 0.8813], ["O", 0.5045, 0.2229, 0.941], ["O", 0.9232, 0.3316, 0.856], ["O", 0.7968, 0.6226, 0.8515], ["O", 0.4276, 0.8797, 0.5717], ["O", 0.1083, 0.3636, 0.8914], ["O", 0.141, 0.9421, 0.8107], ["O", 0.2916, 0.2684, 0.9116], ["O", 0.43, 0.1011, 0.6558], ["O", 0.144, 0.2292, 0.6238], ["N", 0.7241, 0.4937, 0.9575], ["O", 0.658, 0.7889, 0.8492], ["Si", 0.0507, 0.6419, 0.8227], ["Si", 0.6441, 0.1312, 0.7507], ["Si", 0.6707, 0.1009, 0.8332], ["O", 0.2814, 0.6214, 0.642], ["Si", 0.4405, 0.3863, 0.5813], ["Si", 0.1785, 0.9178, 0.7655], ["O", 0.9795, 0.8355, 0.5801], ["O", 0.9992, 0.9688, 0.9283], ["O", 0.7215, 0.2462, 0.6027], ["O", 0.6199, 0.4906, 0.8594], ["Si", 0.8304, 0.2409, 0.8723], ["N", 0.7703, 0.9974, 0.8211], ["Si", 0.2949, 0.3393, 0.512], ["O", 0.0165, 0.7088, 0.5133], ["O", 0.3629, 0.6699, 0.5711], ["O", 0.6984, 0.8266, 0.7724], ["Si", 0.1271, 0.0104, 0.92]]}, "definitions": "The barrier for holes is the channel's valence edge less the insulator's, and that for electrons is the insulator's conduction edge less the channel's. By our own rule, the glass's valence edge passes over one filled level for every 20 anions, which in oxides usually puts it 0.2 to 0.7 eV under the highest, and with nitrogen can put it further. Its conduction edge passes over up to as many empty levels that are spread over fewer than ten atoms.", "notes_on_the_results": {"why_null": "Most of this design's stacks have no gap, so charge can cross their interfaces and pin the line-up. The mean barriers are left null, as are those of each stack with no gap."}, "run_times": ["r²SCAN and HSE06 on the channel's crystal in our DFT code (8 atoms): 91 s on 16 vCPUs (AMD EPYC).", "melt, quench and vibrations of the glass with PET-MAD, 6 runs (119 atoms): 2,761 to 3,071 s each on 4 vCPUs (AMD EPYC).", "r²SCAN relaxation of the glass in our DFT code, 5 runs (119 atoms): 201 to 391 s each on 16 vCPUs (Intel Xeon).", "levels of the glass in our DFT code, once with HSE06 and twice with dielectric-dependent PBE0, 5 runs (119 atoms): 186 to 902 s each on 16 vCPUs (AMD EPYC, Intel Xeon).", "r²SCAN relaxation of the glass in our DFT code, with no result: 1,004 s on 16 vCPUs (Intel Xeon).", "melt and quench of the insulator on the channel with PET-MAD, 10 runs (265 atoms): 810 to 1,502 s each on 16 vCPUs (AMD EPYC, Intel Xeon).", "r²SCAN relaxation of the stack in our DFT code, 10 runs (265 atoms): 335 to 1,090 s each on 16 vCPUs (AMD EPYC, Intel Xeon)."]}